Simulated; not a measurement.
{"formula": "RbPbCl3", "space_group": "Pm-3m", "property": "large polarons", "method": {"name": "r²SCAN+rVV10, by Fröhlich's model and Feynman's solution of it, from the band masses, the Born charges and the vibrations at Γ, with the response to a field in r²SCAN", "program": "dft", "known_error": "In our tests on six simple semiconductors and halides, the electrons' coupling lay within 20% of the value that follows from measurements in five (listed by Devreese, arXiv:cond-mat/0004497) and was half of it in CuCl (whose measured phonon we took from memory), and holes, edges of d or f bands and compounds of Pb, Bi or Po weren't tested."}, "notes": ["Spin–orbit coupling is left out. Where an edge is made of the levels of Pb, other than s levels, it can change that carrier's mass severalfold, and the other values change with the mass.", "Masses are in electron masses, at the polar phonons' energy from each band edge, and α is the Fröhlich coupling. The model leaves out short-range forces, which can trap a carrier whatever its α.", "The remaining notes are on the crystal's structure and ground state.", "Without spin–orbit coupling, the gap in r²SCAN+rVV10 of a halide of Tl or Pb is typically about 10% too narrow.", "With spin–orbit coupling a gap in r²SCAN+rVV10 is usually too narrow, so it needn't be nearer the real one than the gap without."], "caution": "Some of these results are doubtful; see the notes after them.", "values": {"electron_frohlich_coupling": null, "electron_polaron_binding_meV": null, "electron_polaron_mass_m_e": null, "hole_frohlich_coupling": null, "hole_polaron_binding_meV": null, "hole_polaron_mass_m_e": null, "mean_longitudinal_polar_phonon_meV": null}, "structure": {"cell": {"a": 5.612}, "sites": [["Rb", "1a", 0, 0, 0], ["Pb", "1b", 0.5, 0.5, 0.5], ["Cl", "3c", 0, 0.5, 0.5]], "relaxed_in": "r²SCAN+rVV10", "starting_structure": "a calculated one from the Materials Cloud three-dimensional crystals database, as copied in the data set Massive Atomic Diversity"}, "ground_state": {"method": "r²SCAN+rVV10", "program": "dft", "energy_above_hull_meV_per_atom": 91, "magnetic_order": "none"}, "notes_on_the_results": {"notes": ["A vibration at Γ is imaginary, at 39i cm⁻¹, so the crystal would distort. That vibration's kinetic energy is 59% Rb and 40% Cl.", "ε∞ is 3.52. What follows is for the undistorted crystal, and leaves out any vibration that stays imaginary with the long wave's own field. By the others, 1/ε∞ − 1/ε₀, as a mean over directions, is 0.197. The longitudinal polar modes that screen most lie at about 31 meV. Of all this, only ε∞ counts as a value.", "Electrons, at R: the conductivity mass is 0.35, and α uses ⟨√m⟩² = 0.37, over 3 bands. Summed over the polar modes, α is 2.67, and with a mean phonon of 28 meV the length √(ħ/2mω) is 18.9 Å. The polaron is bound by 78.7 meV, and its mass is 0.63. The bands' mixing, which is left out, would make the polaron heavier. By direction and band, the masses run from about 0.12 to 0.90 or more, so one mass stands for them only roughly. None of these numbers for the electrons counts as a value, since the crystal would distort.", "Holes, at R: the conductivity mass is 0.20, and α uses ⟨√m⟩² = 0.20. Summed over the polar modes, α is 1.93, and with a mean phonon of 28 meV the length √(ħ/2mω) is 26.2 Å. The polaron is bound by 56.3 meV, and its mass is 0.28. None of these numbers for the holes counts as a value, since the crystal would distort.", "The remaining notes are on the crystal's structure and ground state.", "Another structure of this formula, one built by analogy with a form of RbPbI₃, in space group Pnma, lies 72 meV per atom below the crystal."]}, "run_times": {"this_property": ["r²SCAN+rVV10 finite-difference Γ-point phonons with their ground state (5 atoms, 5×5×5 k-mesh): 12 s on 16 vCPUs (AMD EPYC).", "r²SCAN DFPT permittivity and Born charges with their ground state (5 atoms, 5×5×5 k-mesh, 7×7×7 k-mesh for the density and further k-points of its own for the field's response): 31 s on 4 vCPUs (AMD EPYC).", "r²SCAN+rVV10 single point with band energies (5 atoms, 54 k-points, bands at 49 k-points): 10 s on 4 vCPUs (AMD EPYC).", "Together these used 5.9 vCPU-minutes."]}}